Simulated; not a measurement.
{"formula": "ErRuGe", "space_group": "Pnma", "property": "plasma frequency and Fermi velocity", "method": {"name": "r²SCAN", "program": "Our DFT code and BoltzTraP2 26.3.1", "known_error": "In our tests on 28 metals, its plasma frequencies missed the measured ones by 13% in the median and were mostly too high, most of all in the magnets Fe and FeSn, at 1.7 and 2.6 times the measured."}, "notes": ["BoltzTraP2 interpolated the bands from 430 irreducible k-points. The sums over the Fermi surface are at 300 K, without spin–orbit coupling. The plasma frequency is Drude's, unscreened. All electrons are taken to have one mean free path λ, which isn't calculated. Correlations that make electrons heavier are left out.", "The remaining notes are on the crystal's structure and ground state.", "A real form can lie above another if it is made at high pressure or temperature. DFT can also misrank two forms, as r²SCAN puts rutile above anatase, and hcp Co above bcc.", "Er is calculated as trivalent, with its 4f electrons held in the core, so their moment and levels are left out. Its PAW file is pslibrary's, regenerated with an added f projector that was set by agreement with VASP."], "structure": {"cell": {"a": 6.957, "b": 4.379, "c": 7.157}, "sites": [["Er", "4c", 0.0139, 0.25, 0.1925], ["Ru", "4c", 0.3453, 0.25, 0.937], ["Ge", "4c", 0.2035, 0.25, 0.6066]], "relaxed_in": "r²SCAN", "starting_structure": "a calculated one from the Materials Project"}, "values": {"plasma_frequency_eV": 3.07, "rms_fermi_velocity_1e5_m_per_s": 2.91, "resistivity_times_mean_free_path_1e-16_ohm_m2": 16.4, "lowest_plasma_frequency_eV": 2.2, "highest_plasma_frequency_eV": 3.82, "resistivity_times_mean_free_path_along_best_axis_1e-16_ohm_m2": 11.5, "resistivity_times_mean_free_path_along_worst_axis_1e-16_ohm_m2": 28.6}, "ground_state": {"method": "r²SCAN", "program": "our DFT code", "energy_above_hull_meV_per_atom": 47, "magnetic_order_without_4f_moments": "none"}, "notes_on_the_results": {"notes": ["The plasma frequency is 3.82 eV along b, 2.98 along c and 2.20 along a, with a root mean square of 3.07. On their own k-mesh, these sums have 0.78 states per eV and atom at the Fermi level.", "The resistivity times λ is 11.5 × 10⁻¹⁶ Ω m² along b, 16.3 along c and 28.6 along a, with a harmonic mean of 16.4.", "The remaining notes are on the crystal's structure and ground state.", "The crystal lies 47 meV per atom above another structure of this formula, one built by analogy with a form of HoRuGe, in space group I4/mmm."]}, "run_times": {"this_property": ["Our DFT code, r²SCAN single point with band energies, 5 runs (12 atoms, 192 k-points): from 12 s (bands at 69 k-points) to 23 s (bands at 320 k-points) on 16 vCPUs (AMD EPYC), summing to 86 s.", "BoltzTraP2, band interpolation and Boltzmann transport, 3 runs (12 atoms, 7 bands): from 5 s (69 irreducible k-points) to 6 s (430 irreducible k-points) on 4 vCPUs (Intel Xeon), summing to 16 s.", "Together these used 24 vCPU-minutes."]}}